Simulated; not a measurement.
{"material": "amorphous C₈₆Si₁₄ at 2.737 g/cm³", "family": "covalent amorphous films", "design": {"base": "C", "second": "Si", "second_percent": 14, "third": null, "third_percent": 0, "fourth": null, "fourth_percent": 0, "packing": 89}, "nominal_atomic_percent": {"C": 86.0, "Si": 14.0}, "method": "Learned potentials (NEPs) cooled 6 melts of about 100 atoms (starting temperature 4300 to 4800 K) at 39 to 660 K/ps, at the design's density. Of several coolings of each, the amorphous one of lowest energy was annealed by the learned potential PET-MAD. The amorphous ones were 4 from NEP89. r²SCAN+rVV10 then relaxed each glass's atoms at 0 K. Springs hindered gas molecules from forming while it was hot, and where there is Si they also hinder any O from bonding to C or H. The density is an input. So fast a quench leaves far more dangling bonds than a real film has, and the composition may really crystallise or unmix. VASP then calculated the cells in r²SCAN+rVV10 at one k-point, without spin. A cell counts as relaxed if no force is over 0.15 eV/Å. A learned potential proposes how the ions follow a strain or a field, and directions in which it slides are pinned. That can leave one cell's modulus a fifth too high. The moduli are Voigt's averages, an upper bound. Neighbours are counted within 0.4 Å of the sum of their covalent radii but not across four-membered rings, and their means are over the atoms other than hydrogen. The mean bond length averages each kind of bond's median, and leaves out bonds to hydrogen. The formation energy is from the elements' crystals and molecules, whose runs had their own cutoff and k-meshes, with no correction. The electrons' responses are plain r²SCAN's. The spectrum is of independent electrons on a finer mesh, with the empty bands raised by HSE06's shift. The index is at 633 nm, from ε∞ in a finite field, with that spectrum's dispersion. A defect's absorption can pull a cell's index below √ε∞.", "check_against_measurements": {"summary": "Against measurements on deposited films, at their measured densities, this method's mean error, and its root-mean-square error in a change, were: Young's modulus 15% high and 31% (9 cases, and 4 with no value); index 31% high and 76% (10 cases, and 7 with no value); dielectric constant κ 4% low and 23% (13 cases, and 1 with no value). Over amorphous materials of all sorts, they were 1% high and 2% for 50 bond lengths, and 1% high and 13% for 53 coordination numbers. The index did no better than predicting no change. No formation energy or thermal conductivity was compared.", "properties": {"Young's modulus": {"bar": "missed, with an error in a change of 31%, against a bar of 22% and 143% for predicting no change", "least_change_taken_as_resolved": "37%"}, "dielectric constant κ": {"bar": "missed, with an error in a change of 23%, against a bar of 15% and 40% for predicting no change", "least_change_taken_as_resolved": "27%"}, "mean bond length": {"bar": "missed, with an error in a change of 2.7% among films, against a bar of 2% and 22% for predicting no change", "least_change_taken_as_resolved": "4%"}, "mean coordination number": {"bar": "missed, with an error in a change of 13% (15% among films), against a bar of 10% and 69% for predicting no change", "least_change_taken_as_resolved": "17%"}}, "failed": {"refractive index": "an error in a change of 76%, against a bar of 3.5% and 18% for predicting no change"}}, "density_g_per_cm3": {"mean": 2.737, "standard_error": 0.0, "cells": 4}, "youngs_modulus_gpa": {"mean": 317.655, "standard_error": 9.707, "cells": 4}, "mean_coordination": {"mean": 3.41, "standard_error": 0.019, "cells": 4}, "mean_bond_length_angstrom": {"mean": 1.6, "standard_error": 0.006, "cells": 4}, "formation_energy_ev_per_atom": {"mean": 0.563, "standard_error": 0.017, "cells": 4}, "pressure_gpa": {"mean": 7.531, "standard_error": 1.423, "cells": 4}, "reuss_lower_bound_on_youngs_modulus_gpa": 258.678, "neighbours": {"C": {"C": {"number": 2.814, "median_distance_angstrom": 1.443}, "Si": {"number": 0.474, "median_distance_angstrom": 1.901}}, "Si": {"C": {"number": 2.911, "median_distance_angstrom": 1.901}, "Si": {"number": 1.25, "median_distance_angstrom": 2.362}}}, "notes_on_the_results": {"remarks": ["2 of the 6 melts ended with crystallites or stacked layers, and are left out.", "Cell 3 gave no response to a field. The electrons didn't reach self-consistency.", "Cell 4 gave no response to a field. Its ε∞ was very uneven or far too large, as a level in the gap can make it, and is left out.", "HSE06's highest filled and lowest empty levels at Γ, which may be a defect's, lie 0.29, 0.39 eV apart in the cells. It puts the six levels on each side of the gap 0.46 eV further apart, on average, than r²SCAN does."]}, "run_times": ["melt and quenches on learned NEPs in LAMMPS, and an anneal on PET-MAD-S 1.6, 6 runs (100 atoms): 5,514 to 5,701 s each on 4 vCPUs (AMD EPYC).", "r²SCAN+rVV10 relaxation in VASP, 4 runs (100 atoms): 278 to 450 s each on 16 vCPUs (AMD EPYC, Intel Xeon).", "r²SCAN response to a field in VASP, with no result: 3,180 s on 16 vCPUs (AMD EPYC).", "r²SCAN+rVV10 elastic constants in VASP, 4 runs (100 atoms): 402 to 985 s each on 16 vCPUs (AMD EPYC, Intel Xeon).", "HSE06 levels in VASP, 2 runs (100 atoms): 69 to 168 s each on 16 vCPUs (AMD EPYC, Intel Xeon).", "r²SCAN optical spectrum in VASP, 2 runs (100 atoms): 217 to 312 s each on 16 vCPUs (AMD EPYC).", "r²SCAN response to a field in VASP (100 atoms): 1,016 s on 16 vCPUs (Intel Xeon).", "r²SCAN+rVV10 force constants in VASP (100 atoms): 995 s on 16 vCPUs (AMD EPYC)."]}